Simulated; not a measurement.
{"formula": "GaAs", "space_group": "P6_3mc", "property": "thermal expansion", "method": {"name": "the quasi-harmonic approximation to first order (Grüneisen's relation), by finite displacements in r²SCAN", "program": "The DFT code for the forces and stresses, with our own scripts for the phonons and their sums", "known_error": "In our test of r²SCAN on 31 insulators without moments, mostly simple and all bonded in three dimensions, the mean coefficient near 300 K was typically 9% from the measured one, and nine in ten were within 20%, while the seven whose axes were compared, all uniaxial, were typically 1 × 10⁻⁶/K off along an axis and 4 at worst, which a crystal that expands more may exceed."}, "notes": ["The phonons are frozen waves at 14 special wavevectors, in supercells of up to 24 atoms, with the crystal pulled and pushed by up to 0.8%.", "The modes and the stiffness are kept as at 0 K, so above 300 K a real crystal's coefficient usually rises further than these do.", "The full quasi-harmonic approximation, which lets the crystal soften as it swells and here, as a simplification, takes each frequency as a straight line in the strain, tends to overshoot in insulators.", "The listed modes are at the volume of 0 K, and their Grüneisen parameters are for pressure from all sides. A single mode's is less sure than a group's, above all at a low frequency.", "Left out are defects, melting and other changes of phase, and any anharmonicity beyond the modes' shift with strain.", "A mean coefficient is over the directions, and at one temperature unless a range is named. The bulk moduli are Reuss's bound. Those at 0 and 300 K are the static lattice's at those temperatures' volumes, so they have only the softening that comes from swelling. The modes are grouped by frequency, and their Grüneisen parameters are weighted by heat capacity. Those, the thermal pressures and any compliances are at the volume of 0 K with zero-point motion, and the mean coefficient is the thermal pressure over three times the modulus there.", "Wavevectors q are in the reciprocal axes of the conventional cell."], "values": {"mean_linear_expansion_at_300_K_1e-6_per_K": 6.5, "expansion_by_axis_at_300_K_1e-6_per_K": {"a": 6.4, "b": 6.4, "c": 6.6}, "thermal_pressure_by_axis_at_300_K_MPa_per_K": {"a": 1.4, "b": 1.4, "c": 1.4}, "compliances_at_0_K_per_TPa": {"S11 + S12": 5.72, "S13": -0.96, "S33": 6.47}, "mean_linear_expansion_by_temperature_1e-6_per_K": {"100 K": 2.9, "200 K": 5.7, "300 K": 6.5, "400 K": 6.8, "500 K": 7.0, "700 K": 7.1, "1000 K": 7.2, "1300 K": 7.2}, "mean_linear_expansion_from_300_to_1000_K_1e-6_per_K": 7.0, "fully_quasi_harmonic_expansion_at_300_K_1e-6_per_K": 6.7, "mean_gruneisen_parameter_at_300_K": 0.82, "mean_frequency_by_third_of_the_modes_cm-1": {"lowest": 83, "middle": 201, "highest": 258}, "gruneisen_parameter_by_third_of_the_modes": {"lowest": -0.1, "middle": 1.2, "highest": 1.4}, "part_of_mean_expansion_by_third_of_the_modes_1e-6_per_K": {"lowest": -0.3, "middle": 3.2, "highest": 3.6}, "thermal_pressure_at_300_K_MPa_per_K": 1.4, "zero_point_swelling_percent_of_volume": 0.37, "volume_at_300_K_Å3_per_atom": 22.91, "density_at_300_K_g_per_cm3": 5.24, "static_bulk_modulus_GPa": 72, "bulk_modulus_at_0_K_GPa": 71, "bulk_modulus_at_300_K_GPa": 70, "heat_capacity_at_constant_pressure_at_300_K_J_per_K_mol_atoms": 23.3, "specific_heat_at_300_K_J_per_g_K": 0.323, "calculated_wavevectors": [{"at": "q = (0, 0, 1/6)", "percent_of_zone": 1.9, "modes_as_cm-1_and_gruneisen_parameter": [[22, 0.1], [22, 0.1], [47, 1.3], [61, -1.0], [61, -1.0], [195, 0.89], [244, 1.36], [253, 1.43], [253, 1.43], [263, 1.2], [263, 1.2], [284, 1.08]]}, {"at": "A", "percent_of_zone": 0.9, "modes_as_cm-1_and_gruneisen_parameter": [[52, -0.4], [52, -0.4], [52, -0.4], [52, -0.4], [132, 1.2], [132, 1.2], [257, 1.32], [257, 1.32], [257, 1.32], [257, 1.32], [270, 1.12], [270, 1.12]]}, {"at": "q = (1/6, 0, 1/6)", "percent_of_zone": 11.1, "modes_as_cm-1_and_gruneisen_parameter": [[47, 0.0], [50, 0.3], [73, -0.6], [87, 1.1], [95, 0.3], [178, 0.97], [233, 1.48], [249, 1.51], [257, 1.37], [259, 1.28], [262, 1.35], [280, 1.06]]}, {"at": "q = (1/6, 0, 1/2)", "percent_of_zone": 5.6, "modes_as_cm-1_and_gruneisen_parameter": [[66, -0.2], [66, -0.2], [83, 0.4], [83, 0.4], [132, 1.2], [132, 1.2], [249, 1.43], [249, 1.43], [252, 1.4], [252, 1.4], [270, 1.14], [270, 1.14]]}, {"at": "q = (1/3, 0, 1/6)", "percent_of_zone": 11.1, "modes_as_cm-1_and_gruneisen_parameter": [[62, -0.6], [73, -0.1], [80, -0.8], [110, 0.2], [150, 1.1], [190, 1.15], [219, 1.38], [246, 1.62], [252, 1.49], [255, 1.4], [260, 1.4], [267, 1.24]]}, {"at": "q = (1/3, 0, 1/2)", "percent_of_zone": 5.6, "modes_as_cm-1_and_gruneisen_parameter": [[76, -0.5], [76, -0.5], [85, -0.1], [85, -0.1], [174, 1.11], [174, 1.11], [243, 1.45], [243, 1.45], [249, 1.52], [249, 1.52], [262, 1.26], [262, 1.26]]}, {"at": "q = (1/2, 0, 1/6)", "percent_of_zone": 5.6, "modes_as_cm-1_and_gruneisen_parameter": [[65, -0.9], [80, -1.1], [88, 0.0], [103, 0.0], [180, 0.84], [197, 1.33], [226, 1.13], [239, 1.4], [246, 1.66], [255, 1.45], [256, 1.6], [260, 1.45]]}, {"at": "L", "percent_of_zone": 2.8, "modes_as_cm-1_and_gruneisen_parameter": [[77, -0.8], [77, -0.8], [80, -0.5], [80, -0.5], [205, 0.88], [205, 0.88], [233, 1.55], [233, 1.55], [249, 1.57], [249, 1.57], [257, 1.39], [257, 1.39]]}, {"at": "q = (1/6, 1/6, 1/6)", "percent_of_zone": 11.1, "modes_as_cm-1_and_gruneisen_parameter": [[66, -0.1], [76, 0.3], [91, -0.1], [108, 0.1], [126, 1.1], [177, 1.13], [221, 1.39], [245, 1.58], [254, 1.44], [255, 1.5], [263, 1.39], [268, 1.13]]}, {"at": "q = (1/6, 1/6, 1/2)", "percent_of_zone": 5.6, "modes_as_cm-1_and_gruneisen_parameter": [[84, 0.1], [84, 0.1], [89, 0.1], [89, 0.1], [154, 1.1], [154, 1.1], [244, 1.43], [244, 1.43], [250, 1.52], [250, 1.52], [263, 1.24], [263, 1.24]]}, {"at": "q = (1/3, 1/6, 1/6)", "percent_of_zone": 22.2, "modes_as_cm-1_and_gruneisen_parameter": [[83, -0.1], [91, 0.1], [99, -0.2], [106, 0.1], [164, 1.0], [193, 1.17], [210, 1.32], [237, 1.41], [251, 1.6], [254, 1.53], [257, 1.51], [262, 1.44]]}, {"at": "q = (1/3, 1/6, 1/2)", "percent_of_zone": 11.1, "modes_as_cm-1_and_gruneisen_parameter": [[78, -0.5], [78, -0.5], [99, 0.0], [99, 0.0], [189, 1.02], [189, 1.02], [232, 1.39], [232, 1.39], [250, 1.56], [250, 1.56], [256, 1.48], [256, 1.48]]}, {"at": "q = (1/3, 1/3, 1/6)", "percent_of_zone": 3.7, "modes_as_cm-1_and_gruneisen_parameter": [[97, 0.0], [97, 0.0], [108, 0.1], [113, 0.1], [178, 1.17], [178, 1.17], [216, 1.31], [216, 1.31], [252, 1.59], [252, 1.59], [257, 1.64], [264, 1.46]]}, {"at": "H", "percent_of_zone": 1.9, "modes_as_cm-1_and_gruneisen_parameter": [[75, -0.8], [75, -0.8], [113, 0.2], [113, 0.2], [201, 0.95], [201, 0.95], [216, 1.42], [216, 1.42], [247, 1.61], [247, 1.61], [258, 1.56], [258, 1.56]]}]}, "measured": ["Measured on GaAs (F-43m): Grüneisen parameter 0.75 (high-temperature value, thermal expansion).", "Measured on GaAs (F-43m): Grüneisen parameter 0.72 (298 K).", "Measured on GaAs (zincblende, F-43m): bulk modulus 75.5 GPa (300 K).", "Measured on GaAs (F-43m): bulk modulus 74.8 GPa (single crystal, 300 K, from single-crystal elastic constants).", "Measured on GaAs (cubic, F-43m): bulk modulus 75 GPa.", "Measured on GaAs (F-43m): density 5.318 g/cm³ (298 K).", "Measured on GaAs (F-43m): density 5.3165 g/cm³ (300 K).", "Measured on GaAs (zincblende, F-43m): density 5.32 g/cm³ (300 K).", "Measured on GaAs (zincblende, F-43m): heat capacity 50.6 J/(mol K) (300 K).", "Measured on GaAs (F-43m): linear thermal expansion coefficient 5.7 10⁻⁶/K (rounded guide value).", "Measured on GaAs (zincblende, F-43m): linear thermal expansion coefficient 5.75 10⁻⁶/K (300 K).", "Measured on GaAs (F-43m): linear thermal expansion coefficient 6.03 10⁻⁶/K (300 K).", "Measured on GaAs (F-43m): linear thermal expansion coefficient 6 10⁻⁶/K (298 K).", "Measured on GaAs (F-43m): linear thermal expansion coefficient 5.7 10⁻⁶/K (293 to 473 K).", "Measured on GaAs (F-43m): linear thermal expansion coefficient 5.8 10⁻⁶/K (300 K).", "Measured on GaAs (F-43m): linear thermal expansion coefficient 6 10⁻⁶/K (approximate).", "Measured on GaAs (F-43m): linear thermal expansion coefficient 5.73 10⁻⁶/K (300 K).", "Measured on GaAs (F-43m): volume 22.59 Å³/atom (diffraction)."], "structure": {"cell": {"a": 3.994, "c": 6.587}, "sites": [["Ga", "2b", "1/3", "2/3", 0], ["As", "2b", "1/3", "2/3", 0.3739]], "relaxed_in": "r²SCAN", "starting_structure": "a calculated one from the Open Quantum Materials Database"}, "ground_state": {"method": "r²SCAN", "program": "dft", "energy_above_hull_meV_per_atom": 11, "magnetic_order": "none"}, "notes_on_the_results": {"notes": ["As a check, a set that samples the zone more coarsely (4 special wavevectors, in supercells of up to 16 atoms) gives a mean coefficient of 6.3 × 10⁻⁶/K and a mean Grüneisen parameter of 0.80, both at 300 K. Along an axis the two sets' coefficients differ by up to 0.2 × 10⁻⁶/K. Both sets were chosen by the learned potentials PET-OMAD and PET-MAD, which give 5.0 and 7.1 × 10⁻⁶/K for the mean coefficient at 300 K, on structures that the potentials relaxed and DFT didn't.", "In the coarser set of wavevectors, the Grüneisen parameters of the groups of modes differ by up to 0.07, and their mean frequencies by up to 1%.", "Modes with a negative Grüneisen parameter cancel 8% of what the rest adds to the mean coefficient. In the coarser set that share is 9%.", "In DFT the crystal has no imaginary mode at the wavevectors that were calculated for these numbers, near the volume that zero-point motion gives it. It is stable throughout the zone in the learned potentials PET-OMAD, PET-MAD and PET-OMat, on structures that the potentials relaxed and DFT didn't.", "A separate calculation of its harmonic spectrum, by frozen waves, found no imaginary mode at its own wavevectors.", "The remaining notes are on the crystal's structure and ground state.", "The crystal lies 11 meV per atom above another structure of this formula, a measured one (COD 9008845) in space group F-43m.", "At its size, the gap in r²SCAN is typically 20 to 40% too narrow, by our tests, and can be under half the real one."]}, "run_times": {"this_property": ["The learned potential PET-OMAD, relaxation, and quasi-harmonic phonons in supercells (4-atom unit cell): 43 s on 4 vCPUs (AMD EPYC).", "The learned potential PET-MAD, relaxation, and quasi-harmonic phonons in supercells (4-atom unit cell): 59 s on 4 vCPUs (AMD EPYC).", "The learned potential PET-OMat, relaxation, and quasi-harmonic phonons in supercells (4-atom unit cell): 51 s on 4 vCPUs (AMD EPYC).", "r²SCAN single point, 12 runs (4 atoms, 847 k-points): 8 to 12 s each on 4 vCPUs (AMD EPYC), summing to 2.0 min.", "r²SCAN single point, 344 runs: from 10 s (8 atoms, 324 k-points) to 81 s (24 atoms, 120 k-points) on 16 vCPUs (AMD EPYC), summing to 4.8 h.", "Together these used 77 vCPU-hours."]}}